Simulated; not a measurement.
{"formula": "Sc2RuSn2", "space_group": "C2/m", "property": "electric field gradients and quadrupole couplings", "method": {"name": "r²SCAN", "program": "dft", "known_error": "In our tests on 74 crystals, 83 quadrupole couplings of various elements lay typically 10% from the measured ones, and within 25% four times in five, though small ones can be far off."}, "notes": ["The gradients are for atoms at rest. Vzz is the tensor's principal value of largest size. A coupling is the size of eQVzz/h, for the isotope's tabulated quadrupole moment Q (Stone, IAEA, INDC(NDS)-0833, 2021). A site's number counts its element's sites in the structure's order.", "Spin–orbit coupling is left out, which can move the gradients at and beside Sn. In our tests it moved some heavy elements' by next to nothing, and Bi's in Bi₂Se₃ by over half."], "caution": "Some of these results are doubtful; see the notes after them.", "structure": {"cell": {"a": 10.438, "b": 4.283, "c": 10.553, "beta": 114.61}, "sites": [["Sc", "4i", -0.0093, 0, 0.3261], ["Sc", "4i", 0.1794, 0, 0.1339], ["Ru", "4i", 0.2842, 0, 0.6793], ["Sn", "4i", 0.3453, 0, 0.4518], ["Sn", "4i", 0.4564, 0, 0.1119]], "relaxed_in": "r²SCAN", "starting_structure": "a guess, made by putting other elements into a structure that a learned potential had relaxed, and scaling its cell"}, "values": {"sites": {"Sc1": {"Vzz_1e21_V_per_m2": -3.79, "asymmetry": 0.34, "Vzz_axis": "towards a neighbouring Ru", "isotope": "45Sc", "quadrupole_coupling_size_MHz": 20.2, "highest_NQR_line_MHz": 4.27}, "Sc2": {"Vzz_1e21_V_per_m2": 0.98, "asymmetry": 0.13, "Vzz_axis": "at 88° to its shortest bond (to Ru)", "isotope": "45Sc", "quadrupole_coupling_size_MHz": 5.23, "highest_NQR_line_MHz": 1.12}, "Ru": {"Vzz_1e21_V_per_m2": 6.44, "asymmetry": 0.0, "isotope": "101Ru", "quadrupole_coupling_size_MHz": 71.6, "highest_NQR_line_MHz": 21.5}, "Sn1": {"Vzz_1e21_V_per_m2": 17.9, "asymmetry": 0.54}, "Sn2": {"Vzz_1e21_V_per_m2": 13.8, "asymmetry": 0.62}}}, "ground_state": {"method": "r²SCAN", "program": "dft", "energy_above_hull_meV_per_atom": 96, "magnetic_order": "none"}, "notes_on_the_results": {"notes": ["At Ru, Sn1 and Sn2, a coarser mesh of k-points may change the gradient by up to a quarter, or by 0.04 × 10²¹ V/m² where it is small.", "The remaining notes are on the crystal's structure and ground state.", "The crystal's relaxation moved far from the starting structure."]}, "run_times": {"this_property": ["r²SCAN single point with electric field gradients, 2 runs (10 atoms): 20 s (960 k-points) and 29 s (1,920 k-points) on 16 vCPUs (AMD EPYC)."]}}